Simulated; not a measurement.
{"formula": "CHCuN7", "space_group": "P2_12_12_1", "property": "refractive index and optical absorption", "method": {"name": "r²SCAN+rVV10 by independent particles, moved to HSE06's gap, without excitons, local fields, phonons or spin–orbit coupling", "program": "dft", "known_error": "We have no test on magnets, and in our tests on 54 other crystals with direct gaps over 1.2 eV, it missed the refractive index measured below the gap by 3% on average."}, "notes": ["The onsets share the error of HSE06's gap. In our tests on 44 magnetic insulators of 3d metals, HSE06 missed the measured gap, mostly an edge of absorption, by 0.7 eV on average, and was usually too wide.", "Coordinates of k are in the reciprocal axes of the conventional cell.", "The remaining notes are on the crystal's structure and ground state.", "r²SCAN makes azides too stable beside N₂. So an azide can seem stable though the real one would release energy by giving off N₂.", "Without a U, the gap in r²SCAN+rVV10 of a compound with moments on an open d shell can be several times too narrow.", "r²SCAN+rVV10 can choose the wrong magnetic order, or give one to a crystal that really has none."], "caution": "Some of these results are doubtful; see the notes after them.", "structure": {"cell": {"a": 6.688, "b": 7.361, "c": 9.545}, "sites": [["Cu", "4a", 0.0879, 0.2349, 0.4825], ["C", "4a", 0.1748, 0.9979, 0.7392], ["N", "4a", 0.0063, 1.0046, 0.2307], ["N", "4a", 0.0733, 0.9041, 0.1292], ["N", "4a", 0.1628, 0.0678, 0.3018], ["N", "4a", 0.169, 0.6071, 0.9712], ["N", "4a", 0.1776, 0.443, 0.9825], ["N", "4a", 0.1833, 0.2884, 0.9909], ["N", "4a", 0.2273, 0.1013, 0.6314], ["H", "4a", 0.0224, 0.9736, 0.7711]], "relaxed_in": "r²SCAN+rVV10", "starting_structure": "a measured one from the Crystallography Open Database"}, "values": {"refractive_index_at_long_wavelengths": 1.88, "electronic_permittivity": 3.54, "refractive_index_at_589_nm": 1.96, "refractive_index_at_589_nm_by_polarisation": {"along a": 1.94, "along b": 2.21, "along c": 1.71}, "birefringence_at_long_wavelengths": 0.422, "birefringence_at_589_nm": 0.497, "abbe_number": 12, "onset_of_direct_absorption_at_1_per_μm_eV": 3.28, "onset_above_band_gap_eV": 0.12, "onset_of_direct_absorption_at_10_per_μm_eV": 3.28, "direct_absorption_at_589_nm_per_μm": 0, "efficiency_of_an_ideal_solar_cell_0.5_μm_thick_by_direct_absorption_percent": 2.3}, "ground_state": {"method": "r²SCAN+rVV10", "program": "dft", "energy_above_hull_meV_per_atom": 435, "magnetic_order": "antiferromagnetic"}, "notes_on_the_results": {"notes": ["Every transition is moved up by 1.93 eV, which makes the least direct gap 3.28 eV, as in HSE06. The band gap in HSE06 is 3.16 eV, and without phonons nothing is absorbed between the two.", "The transition across r²SCAN+rVV10's least direct gap, at a point near k = (0.3, 0.22, 0.02), is weak: its Kane energy 2|p|²/m is 0.09 eV, as a mean over polarisations (0.10 along a, 0.15 along b and 0.01 along c). No transition at that point up to 3.0 eV higher has a mean Kane energy of 1 eV. But absorption is strong just above that gap, so the transition across the least direct gap doesn't describe the edge.", "Up to 10 eV, the mean ε₂, smoothed by 0.1 eV, has 7 peaks, of which the lowest in energy and the most prominent are 3.3 at 3.4 eV, 1.4 at 4.9 eV, 5.2 at 7.3 eV and 3.7 at 9.1 eV.", "Sunlight (AM1.5G) offers 1.2 mA/cm² above the band gap of 3.16 eV, of which a film 500 nm thick on a mirror, with no reflection at its front, absorbs 0.9 by direct transitions. With only the radiative loss of a perfect absorber with that gap, a film's efficiency would be 2.3%. That is as uncertain as the absorption near the edge.", "The shift exceeds the gap that it corrects, so the strength of the absorption near the edge is uncertain. Where that absorption is strong, the index is uncertain too, even at long wavelengths. In a magnet one shift for all transitions is crude, and those within an ion's own shell, which colour many such crystals, are missing. Local fields, which are strong in a molecule or a molecular ion, would lower the index most along its bonds, and can halve the birefringence."]}, "run_times": {"this_property": ["HSE06 single point with band energies (40 atoms, 3×3×3 k-mesh, bands at 8 k-points, spin-polarised): 2.8 min on 16 vCPUs (AMD EPYC).", "r²SCAN+rVV10 single point with independent-particle optics (40 atoms, 90 k-points, 45-point k-mesh for the optics, 225 bands, k·p interpolation between the k-points, spin-polarised): 2.0 min on 16 vCPUs (AMD EPYC).", "r²SCAN+rVV10 single point with independent-particle optics (40 atoms, 90 k-points, 1 k-point for the optics, 50 empty bands, spin-polarised): 2.6 min on 16 vCPUs (AMD EPYC).", "Together these used 2.0 vCPU-hours."]}}